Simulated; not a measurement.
{"formula": "MoSeS", "space_group": "P-6m2", "property": "infrared spectrum", "method": {"name": "r²SCAN+rVV10, from the harmonic vibrations at Γ and the Born charges, with the response to a field in r²SCAN", "program": "dft", "known_error": "In our tests of r²SCAN on 200 measured infrared and Raman lines of 41 crystals, half of the frequencies were within 1.6% and nine in ten within 7%, soft ones worst, but no intensity was compared with a measurement."}, "notes": ["By symmetry, the optical modes are 2A1′ + 2E″, seen in Raman spectra alone; 3A2″, seen in infrared spectra alone; and 3E′, seen in both Raman and infrared spectra.", "Only a few kinds of bond are examined in naming a mode's motion, so it may also stretch others.", "The lines are at their harmonic, transverse frequencies. Stability away from Γ wasn't calculated. Intensities are areas, averaged over directions and for a mole of the formula as it's written. A relative one has the largest as 100, and is null where symmetry forbids the line. Brackets give the direction of the field that is absorbed. Only the main shares of the kinetic energy are given."], "caution": "The crystal's structure or ground state is in some doubt; see the notes after the results.", "structure": {"cell": {"a": 3.237, "c": 12.767}, "sites": [["Mo", "1a", 0, 0, 0], ["Mo", "1d", "1/3", "2/3", 0.5], ["Se", "2g", 0, 0, 0.3683], ["S", "2h", "1/3", "2/3", 0.1203]], "relaxed_in": "r²SCAN+rVV10", "starting_structure": "a calculated one from the Materials Project"}, "values": {"infrared_active_lines": 6, "strongest_line_cm-1": 292, "its_intensity_km_per_mol": 47.3, "total_intensity_km_per_mol": 72.6, "highest_polar_longitudinal_frequency_cm-1": 461, "lines": [{"frequency_cm-1": 28, "symmetry": "E′ (⊥ c)", "relative_intensity": 0, "raman_active": true, "kinetic_energy": "Mo 52%, S 24%, Se 24%"}, {"frequency_cm-1": 49, "symmetry": "A2″ (∥ c)", "relative_intensity": 0, "raman_active": false, "kinetic_energy": "Mo 52%, S 24%, Se 24%"}, {"frequency_cm-1": 171, "symmetry": "E″", "relative_intensity": null, "raman_active": true, "kinetic_energy": "Se 100%"}, {"frequency_cm-1": 247, "symmetry": "A1′", "relative_intensity": null, "raman_active": true, "kinetic_energy": "Se 100%", "motion": "stretches Mo–Se"}, {"frequency_cm-1": 279, "symmetry": "E″", "relative_intensity": null, "raman_active": true, "kinetic_energy": "S 100%", "motion": "stretches Mo–S"}, {"frequency_cm-1": 292, "symmetry": "E′ (⊥ c)", "relative_intensity": 100, "raman_active": true, "kinetic_energy": "Mo 62%, Se 38%", "motion": "stretches Mo–Se"}, {"frequency_cm-1": 360, "symmetry": "A2″ (∥ c)", "relative_intensity": 7, "raman_active": false, "kinetic_energy": "Mo 62%, Se 38%", "motion": "stretches Mo–Se"}, {"frequency_cm-1": 372, "symmetry": "E′ (⊥ c)", "relative_intensity": 34, "raman_active": true, "kinetic_energy": "S 60%, Mo 40%", "motion": "stretches Mo–S"}, {"frequency_cm-1": 409, "symmetry": "A1′", "relative_intensity": null, "raman_active": true, "kinetic_energy": "S 100%", "motion": "stretches Mo–S"}, {"frequency_cm-1": 460, "symmetry": "A2″ (∥ c)", "relative_intensity": 12, "raman_active": false, "kinetic_energy": "S 60%, Mo 40%", "motion": "stretches Mo–S"}]}, "ground_state": {"method": "r²SCAN+rVV10", "program": "dft", "energy_above_hull_meV_per_atom": 13, "magnetic_order": "none"}, "notes_on_the_results": {"notes": ["The Born charges, as means over directions and each element's atoms, are −1.05 for Mo, 0.67 for Se and 0.38 for S. A line's dipole needn't follow from the mean Born charges, since their principal values run from −1.71 to −0.64 for Mo and from 0.30 to 0.85 for Se.", "The remaining notes are on the crystal's structure and ground state.", "The crystal's relaxation moved far from the starting structure.", "The crystal's relaxation began in space group Amm2 with 6 atoms in the primitive cell, and ended within 0.03 Å of the higher symmetry of space group P-6m2.", "At its size, the gap in r²SCAN+rVV10 is typically 20 to 40% too narrow, by our tests, and can be under half the real one."]}, "run_times": {"this_property": ["r²SCAN+rVV10 finite-difference Γ-point phonons with their ground state (6 atoms, 200 k-points): 51 s on 16 vCPUs (AMD EPYC).", "r²SCAN DFPT permittivity and Born charges with their ground state (6 atoms, 200 k-points, further k-points of its own for the field's response): 27 s on 16 vCPUs (AMD EPYC).", "Together these used 21 vCPU-minutes."]}}